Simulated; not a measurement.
{"formula": "Gd2Cu2In", "space_group": "P4/mbm", "property": "magnetic ground state among collinear orders", "method": {"name": "r²SCAN", "program": "dft", "known_error": "On compounds whose moments are Gd's in our tests, it told rightly whether a magnet has a net moment or is an antiferromagnet in 74 of 88, and gave a net moment to 14 of the 68 antiferromagnets. Its competing phases and elements may have used one too. Put on one zero, their energies agreed within 0.13 meV per atom in nine of ten, but about one magnetic run in fifty ended in another state."}, "notes": ["The moments are spins alone, and a site's is that within a sphere whose radius is about 0.4 of its atom's shortest bond.", "The polarisation is averaged over about 0.1 eV.", "r²SCAN can choose the wrong magnetic order in a metal."], "caution": "Some of these results are doubtful; see the notes after them.", "values": {"magnetic_order": "ferromagnetic", "kind_of_order_is_decided_in_this_method": true, "net_moment_μB_per_formula_unit": 15.29, "magnetisation_T": 1.65, "site_moments_μB": {"Gd": 7.17}, "spin_polarisation_at_fermi_level_percent": 3, "list_of_orders": [{"order": "parallel spins", "energy_meV_per_magnetic_atom": 0}, {"order": "spins opposed in none of the Gd–Gd pairs at 3.67 Å, half at 3.86 Å and none at 3.91 Å", "energy_meV_per_magnetic_atom": 7.9}, {"order": "spins opposed in all of the Gd–Gd pairs at 3.67 Å, all at 3.86 Å and half at 3.91 Å", "energy_meV_per_magnetic_atom": 19.0}, {"order": "spins opposed in none of the Gd–Gd pairs at 3.67 Å, none at 3.86 Å and half at 3.91 Å", "energy_meV_per_magnetic_atom": 22}]}, "measured": ["Measured: ordered moment 7 μB (for Gd, 2 K, saturation magnetisation per Gd)."], "structure": {"cell": {"a": 7.494, "c": 3.845}, "sites": [["Gd", "4g", 0.1738, 0.6738, 0], ["Cu", "4h", 0.3809, 0.8809, 0.5], ["In", "2b", 0, 0, 0.5]], "relaxed_in": "r²SCAN", "starting_structure": "a calculated one from the Open Quantum Materials Database"}, "ground_state": {"method": "r²SCAN", "program": "dft", "energy_above_hull_meV_per_atom": 0}, "notes_on_the_results": {"notes": ["By their coarse meshes of k-points, the list's energies can be several meV off.", "This is the lowest state found from 11 collinear starts. The list's distances and energies, per Gd, are from rougher runs with fewer k-points, on the structure relaxed from parallel spins. With the two compared states relaxed and with the full k-points, the best other state of short period lies 15.1 meV per Gd higher. An order that turns over less often, as with two layers up and two down, lies closer to parallel spins, at +6.6 meV per Gd with the full k-points, but isn't counted as the best other state. The list leaves out further states, from +30 up."]}}